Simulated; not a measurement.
{"formula": "LaTe3", "space_group": "Cmcm", "property": "electron–phonon coupling and superconductivity", "method": {"name": "An attempt at harmonic phonons and their coupling to the electrons by linear response in r²SCAN, without spin–orbit coupling", "program": "dft", "known_error": "In our tests, several metals that have been made had an imaginary phonon in PBEsol, and of the 48 that didn't, three had one in r²SCAN."}, "notes": ["The second relaxation and the linear response have no dispersion forces."], "structure": {"cell": {"a": 4.432, "b": 26.629, "c": 4.384}, "sites": [["La", "4c", 0, 0.1693, 0.25], ["Te", "4c", 0, 0.2956, 0.25], ["Te", "4c", 0, 0.5709, 0.25], ["Te", "4c", 0, 0.9295, 0.25]], "relaxed_in": "r²SCAN+rVV10", "starting_structure": "a calculated one from the Materials Project"}, "values": {"electron_phonon_coupling_lambda": null, "superconducting_temperature_K": null}, "ground_state": {"method": "r²SCAN+rVV10", "program": "dft", "energy_above_hull_meV_per_atom": 0, "magnetic_order": "none"}, "notes_on_the_results": {"notes": ["No value is given. In r²SCAN it has an imaginary harmonic phonon, of 4.1i meV at q = (0, 0, 0.33) in the reciprocal axes of the cell that is given. The crystal may distort, or be held by its atoms' own motion, or the functional may be wrong. A mode this small can also come from too few k-points. Over the two modes of that frequency, Te has 99% of the atoms' mean square displacement. That displacement is 100% along a. Of the mean square motion between Te and its nearest neighbours (La and Te), 46% is along the bonds and the rest across them. For the linear response, the crystal was first relaxed again in r²SCAN, where its volume is 3.1% larger."]}, "run_times": {"this_property": ["r²SCAN single point (8 atoms, 48 k-points): 4 s on 4 vCPUs (AMD EPYC).", "r²SCAN relaxation, 2 runs (8 atoms, 6 steps): 13 s (144 k-points) and 30 s (495 k-points) on 16 vCPUs (Intel Xeon).", "r²SCAN DFPT electron–phonon coupling with its ground state, Boltzmann resistivity and Eliashberg equations, stopped early after an imaginary phonon (8 atoms, 243 k-points, 9-point q-mesh): 3.0 min on 60 vCPUs (Intel Xeon).", "Together these used 3.2 vCPU-hours."]}}